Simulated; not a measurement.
{"formula": "LiPbSeI", "space_group": "R3m", "property": "band gap", "method": {"name": "HSE06, without phonons or spin–orbit coupling, but for the values that name the coupling", "program": "dft", "known_error": "In our tests on ten halides of Tl or Pb, HSE06 without spin–orbit coupling missed the measured gap by 0.3 eV on average, either way."}, "notes": ["HSE06's band edges were sought on its k-mesh, at points where the ground state's bands lie at or near their edges, and where its own levels pointed to a narrower gap. So a place that symmetry doesn't fix is usually taken from those bands, and is only rough.", "The change that spin–orbit coupling makes to the gap is from HSE06 made self-consistent with it.", "In our tests on five halides of Tl or Pb, HSE06's gap with the coupling was 0.4 to 1.0 eV narrower than the measured one.", "Coordinates of k are in the reciprocal axes of the conventional cell."], "structure": {"cell": {"a": 4.246, "c": 21.739}, "sites": [["Li", "3a", 0, 0, 0], ["Pb", "3a", 0, 0, 0.4766], ["Se", "3a", 0, 0, 0.7366], ["I", "3a", 0, 0, 0.2558]], "relaxed_in": "r²SCAN+rVV10", "starting_structure": "a calculated one from the Alexandria database"}, "values": {"band_gap_eV": 2.12, "gap_type": "indirect", "valence_top_at": "near k = (0.03, 0.05, 1.5)", "conduction_bottom_at": "zone-boundary point k = (0, 0.5, 1)", "least_direct_gap_eV": 2.44, "least_direct_gap_at": "zone-boundary point k = (0, 0, 1.5)", "band_gap_with_spin_orbit_eV": 1.76, "gap_type_with_spin_orbit": "direct, or nearly so", "least_direct_gap_with_spin_orbit_eV": 1.76}, "ground_state": {"method": "r²SCAN+rVV10", "program": "dft", "energy_above_hull_meV_per_atom": 44, "band_gap_eV": 1.87, "band_gap_with_spin_orbit_eV": 1.53, "magnetic_order": "none"}, "run_times": {"this_property": ["HSE06 single point with band energies, 2 runs (4 atoms, bands at 3 k-points): 10 s (32 k-points) and 16 s (108 k-points) on 16 vCPUs (Intel Xeon).", "HSE06+SOC single point with band energies (4 atoms, 32 k-points, bands at 3 k-points): 88 s on 16 vCPUs (Intel Xeon).", "Together these used 30 vCPU-minutes."]}}